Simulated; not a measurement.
{"formula": "MnIn2Cr2S6", "space_group": "C2/m", "property": "phonon spectrum", "method": {"name": "harmonic phonons by finite displacements in r²SCAN", "program": "The DFT code for the forces and phonopy 4.13 for the interpolation, with our own scripts for the force constants and sums", "known_error": "In our tests on crystals that r²SCAN makes magnetic metals, the highest optical frequency at Γ, without any longitudinal shift, was typically 4% from the measured one and at worst 19% (12 crystals), but it gave a stable ferromagnet (hcp Co) a large imaginary mode in two programs."}, "notes": ["The force constants are from frozen waves at 8 distinct wavevectors, on a superlattice that is at least 12 Å across.", "Its magnetic state has less symmetry than its space group, as has any distortion that comes with it, which can split modes, and where it makes two kinds of one named point, the softer is listed.", "The electrons are smeared by 0.15 eV, which weakens any anomaly that comes from the Fermi surface.", "The sums over the modes are given whether or not the crystal survives to each temperature, and leave out anharmonicity, thermal expansion, the electrons' part and the spins' part.", "The k-points can move a metal's low modes far: in our tests a denser mesh raised one by half in one metal, and made a large imaginary one real in another.", "An instability that the Fermi surface causes between the calculated wavevectors could be missed, as could a weak one to a uniform strain.", "The Debye temperature is that of a Debye spectrum with the same mean frequency, and can lie far from the usual one, which rests on the sound waves.", "The dispersion's lines are in the reciprocal axes of the conventional cell, and run from Γ up to the wave that doubles the primitive cell. A point with * is interpolated, which is least sure for the lowest branches, and can make a real mode imaginary. The moments make some equivalent directions unlike. Each line is only one of those, and its indices don't say which.", "Wavevectors q are in the reciprocal axes of the conventional cell. After ≡ comes the shortest equivalent one.", "The remaining notes are on the crystal's structure and ground state.", "Without a U, r²SCAN can turn an insulating sulfide or selenide with moments into a metal, as r²SCAN did GaV₄S₈ in our tests, though most such metals had no gap in HSE06 either.", "r²SCAN can give a metal moments that are too large, or that the real one lacks, and can choose the wrong order."], "caution": "Some of these results are doubtful; see the notes after them.", "values": {"has_imaginary_modes": false, "highest_frequency_cm-1": 300, "optical_frequencies_at_gamma_cm-1": [89, 93, 99, 105, 105, 123, 141, 153, 161, 164, 166, 178, 189, 193, 195, 214, 219, 233, 234, 241, 247, 253, 254, 262, 265, 269, 273, 274, 276, 297], "frequencies_at_zone_boundary_cm-1": {"q = (1, 0, 0) ≡ (0, 1, 0)": [55, 71, 80, 82, 89, 100, 107, 124, 124, 133, 136, 148, 152, 158, 167, 183, 196, 197, 200, 208, 231, 235, 241, 241, 258, 258, 263, 266, 273, 273, 279, 290, 294], "q = (1/2, 1/2, 0)": [58, 80, 82, 87, 93, 100, 107, 129, 131, 135, 136, 144, 152, 157, 168, 192, 217, 218, 219, 224, 227, 230, 247, 248, 249, 250, 252, 270, 275, 277, 281, 287, 292], "q = (1/2, 1/2, 1/2)": [63, 70, 78, 81, 92, 95, 107, 116, 116, 134, 144, 144, 151, 158, 175, 185, 207, 209, 213, 214, 235, 236, 238, 243, 247, 251, 255, 264, 272, 276, 283, 286, 291], "q = (1, 0, 1/2) ≡ (0, 1, 1/2)": [68, 74, 78, 87, 93, 96, 116, 126, 130, 136, 136, 141, 154, 162, 185, 187, 205, 214, 218, 222, 237, 237, 242, 243, 253, 254, 257, 266, 270, 275, 284, 286, 290], "q = (0, 0, 1/2)": [70, 72, 73, 73, 95, 98, 103, 115, 123, 124, 148, 160, 162, 169, 183, 190, 198, 203, 212, 222, 229, 238, 238, 248, 251, 256, 258, 268, 272, 274, 276, 291, 300]}, "dispersion_cm-1": {"(ζ, 0, 0)": {"ζ = 0": [0, 0, 0, 89, 93, 99, 105, 105, 123, 141, 153, 161, 164, 166, 178, 189, 193, 195, 214, 219, 233, 234, 241, 247, 253, 254, 262, 265, 269, 273, 275, 276, 297], "ζ = 1/2*": [63, 77, 85, 88, 94, 99, 106, 114, 130, 136, 139, 151, 154, 157, 169, 188, 207, 221, 223, 226, 229, 234, 244, 245, 250, 252, 258, 267, 270, 273, 284, 289, 293], "ζ = 1": [55, 71, 80, 82, 89, 100, 107, 124, 124, 133, 136, 148, 152, 158, 167, 183, 196, 197, 200, 208, 231, 235, 241, 241, 258, 258, 263, 266, 273, 273, 279, 290, 294]}, "(0, ζ, 0)": {"ζ = 0": [0, 0, 0, 89, 93, 99, 105, 105, 123, 141, 153, 161, 164, 166, 178, 189, 193, 195, 214, 219, 233, 234, 241, 247, 253, 254, 262, 265, 269, 273, 275, 276, 297], "ζ = 1/2*": [38, 49, 68, 83, 94, 97, 98, 106, 131, 133, 143, 158, 161, 163, 176, 183, 195, 197, 205, 225, 231, 235, 238, 241, 245, 262, 263, 267, 271, 276, 279, 283, 292], "ζ = 1": [55, 71, 80, 82, 89, 100, 107, 124, 124, 133, 136, 148, 152, 158, 167, 183, 196, 197, 200, 208, 231, 235, 241, 241, 258, 258, 263, 266, 273, 273, 279, 290, 294]}, "(0, 0, ζ)": {"ζ = 0": [0, 0, 0, 89, 93, 99, 105, 105, 123, 141, 153, 161, 164, 166, 178, 189, 193, 195, 214, 219, 233, 234, 241, 247, 253, 254, 262, 265, 269, 273, 275, 276, 297], "ζ = 1/4*": [40, 42, 67, 84, 92, 95, 102, 106, 124, 142, 149, 159, 162, 167, 184, 193, 194, 208, 210, 217, 231, 237, 239, 243, 248, 256, 261, 267, 270, 272, 275, 287, 298], "ζ = 1/2": [70, 72, 73, 73, 95, 98, 103, 115, 123, 124, 148, 160, 162, 169, 183, 190, 198, 203, 212, 222, 229, 238, 238, 248, 251, 256, 258, 268, 272, 274, 276, 291, 300]}}, "density_of_states": {"bin_width_cm-1": 20, "percent_of_modes": [0, 0, 2, 4, 11, 5, 8, 8, 5, 5, 9, 10, 11, 12, 8]}, "mean_frequency_cm-1": 187, "mean_frequency_by_element_cm-1": {"Mn": 143, "In": 102, "Cr": 200, "S": 218}, "debye_temperature_of_the_mean_frequency_K": 358, "widest_gap_cm-1": 0, "zero_point_energy_meV_per_atom": 34.7, "vibrational_free_energy_meV_per_atom": {"50 K": 34, "100 K": 31, "200 K": 15, "298 K": -13, "600 K": -138, "1000 K": -364}, "vibrational_entropy_J_per_K_mol_atoms": {"50 K": 2.6, "100 K": 9.4, "200 K": 22.0, "298 K": 30.9, "600 K": 47.6, "1000 K": 60.2}, "isochoric_heat_capacity_J_per_K_mol_atoms": {"50 K": 5.8, "100 K": 14.3, "200 K": 21.2, "298 K": 23.1, "600 K": 24.5, "1000 K": 24.8}, "isochoric_specific_heat_at_298_K_J_per_g_K": 0.438, "mean_on_site_force_constant_N_per_m": {"Mn": 76, "In": 82, "Cr": 138, "S": 95}, "rms_displacement_along_one_axis_at_298_K_Å": {"Mn": 0.103, "In": 0.096, "Cr": 0.082, "S": 0.09}, "rms_displacement_along_one_axis_at_0_K_Å": {"Mn": 0.05, "In": 0.041, "Cr": 0.044, "S": 0.052}, "rms_displacement_by_axis_at_298_K_Å": {"Mn": {"a": 0.108, "b": 0.097, "c": 0.099}, "In": {"a": 0.099, "b": 0.101, "c": 0.09}, "Cr": {"a": 0.081, "b": 0.085, "c": 0.083}, "S": {"a": 0.09, "b": 0.088, "c": 0.094}}}, "structure": {"cell": {"a": 6.303, "b": 10.902, "c": 6.582, "beta": 108.51}, "sites": [["Mn", "2a", 0, 0, 0], ["In", "4h", 0, 0.1669, 0.5], ["Cr", "4g", 0, 0.3343, 0], ["S", "4i", 0.2627, 0, 0.7805], ["S", "8j", 0.2384, 0.1754, 0.2192]], "relaxed_in": "r²SCAN", "starting_structure": "a calculated one from the Alexandria database"}, "ground_state": {"method": "r²SCAN", "program": "dft", "energy_above_hull_meV_per_atom": 120, "magnetic_order": "antiferromagnetic"}, "notes_on_the_results": {"notes": ["The zone's boundary is listed only where a wave doubles the cell. The softest mode there has 78% of its kinetic energy on In and 13% on S, and moves the atoms mostly along a. In moves furthest.", "The spectrum has no gap wider than 6 cm⁻¹.", "It's calculated as a metal, without LO–TO splitting, so if the real crystal has a gap, the top of each band of modes may be too low.", "The forces are those of its calculated antiferromagnetic order at 0 K.", "The remaining notes are on the crystal's structure and ground state.", "In its magnetic order, a distortion strains the crystal by up to 0.2% and shifts atoms by up to 0.02 Å, which is averaged out in the structure that is given."]}, "run_times": {"this_property": ["r²SCAN single point, 163 runs (spin-polarised): from 41 s (22 atoms, 192 k-points) to 4.4 min (44 atoms, 96 k-points) on 16 vCPUs, summing to 4.7 h.", "phonopy, phonon spectrum and thermal properties from given force constants (11 atoms): 2 s on 4 vCPUs (Intel Xeon).", "phonopy, phonon density of states from given force constants (11 atoms): 2 s on 4 vCPUs (Intel Xeon).", "phonopy, phonon dispersion from given force constants (11 atoms): 2 s on 4 vCPUs (Intel Xeon).", "Together these used 75 vCPU-hours."]}}